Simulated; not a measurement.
{"formula": "K6NpO6", "space_group": "R-3", "property": "band gap", "method": {"name": "HSE06, without phonons or spin–orbit coupling", "program": "dft", "known_error": "We have no test on such magnets, and in our tests on four magnetic dioxides of actinides HSE06 missed the measured gap by 0.3 eV on average."}, "notes": ["The least direct gap is taken within one spin.", "Spin–orbit coupling, which is left out, splits a partly filled f shell, and may change this gap markedly.", "Coordinates of k are in the reciprocal axes of the conventional cell.", "The remaining notes are on the crystal's structure and ground state.", "A partly filled 5f shell has several states in r²SCAN, and a calculation can end in one that is up to 0.1 eV per atom above the lowest, with another gap and another ranking of the magnetic orders.", "The ground state's moments on neptunium are the spins alone, without the orbital moments that spin–orbit coupling brings. The real moments on neptunium, and their order, may be quite different, or they may vanish.", "r²SCAN puts the filled 5f levels of neptunium too high and the empty ones too low, so the real gap may be much wider than r²SCAN's, as it was by 1.5 to 2 eV in our tests of three dioxides.", "r²SCAN can choose the wrong magnetic order, or give one to a crystal that really has none."], "caution": "The crystal's structure or ground state is in some doubt; see the notes after the results.", "structure": {"cell": {"a": 10.169, "c": 8.171}, "sites": [["K", "18f", 0.0477, 0.2601, 0.6628], ["Np", "3a", 0, 0, 0], ["O", "18f", 0.0371, 0.1842, 0.1483]], "relaxed_in": "r²SCAN", "starting_structure": "a guess, made by putting other elements into another crystal's structure, and relaxing or resizing it with learned potentials"}, "values": {"band_gap_eV": 4.16, "gap_type": "indirect", "valence_top_at": "zone-boundary point k = (0.5, 0.5, 0)", "conduction_bottom_at": "Γ", "least_direct_gap_eV": 4.21, "least_direct_gap_at": "Γ", "band_gap_with_spin_orbit_eV": null}, "ground_state": {"method": "r²SCAN", "program": "dft", "energy_above_hull_meV_per_atom": 0, "band_gap_eV": 2.24, "band_gap_with_spin_orbit_eV": 1.93, "magnetic_order": "ferromagnetic", "kind_of_order_is_decided_in_this_method": false}, "notes_on_the_results": {"notes": ["Both edges belong to the minority spin.", "HSE06 with spin–orbit coupling isn't set up here for magnets. The change that the coupling makes in r²SCAN would leave a gap of 3.85 eV, but what it does to this partly filled shell there needn't hold in HSE06.", "The remaining notes are on the crystal's structure and ground state.", "The magnetic order is undecided, since the lowest states are too close to rank with confidence."]}, "run_times": {"this_property": ["HSE06 single point with band energies, 2 runs (13 atoms, 28 k-points, bands at 3 k-points, spin-polarised): 77 s to 1.7 min each on 16 vCPUs (AMD EPYC).", "PBEsol+U single point, 2 runs (13 atoms, 3×3×3 k-mesh, spin-polarised): 12 to 19 s each on 4 vCPUs (Intel Xeon).", "PBEsol+U search for the lowest filling of the orbitals (13 atoms, 3×3×3 k-mesh, spin-polarised, light settings): 3.0 min on 4 vCPUs (Intel Xeon).", "Together these used 61 vCPU-minutes."]}}